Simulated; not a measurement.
{"formula": "Ca3ZnAl4O10", "space_group": "Pca2_1", "property": "dielectric response", "method": {"name": "r²SCAN perturbation theory, at 0 K", "program": "dft", "known_error": "In our tests against measurements, in r²SCAN, electronic permittivities of main-group and closed-shell compounds were typically 4% too high (65 crystals), and static ones under 20 were 4% off (85, mostly measured at room temperature)."}, "notes": ["The indices and the reflectance, at normal incidence, hold well below the gap and above the vibrations, and the polarisability is by Clausius and Mossotti's relation. A single permittivity is a mean over directions, and the single index and the reflectance follow from the mean electronic permittivity. The principal indices are listed lowest first, and the birefringence is their spread.", "Tensors have x along a and y in the plane of a and b, and a Born tensor is that of the atom at its site's listed position, with a row for each direction of the field. An element's sites are numbered in the structure's order.", "The listed frequencies are harmonic, at Γ and transverse, with each degenerate set given once. Stability away from Γ wasn't calculated.", "The static permittivity is for a cell that keeps its shape, so it leaves out any part from a piezoelectric strain.", "The remaining notes are on the crystal's structure and ground state.", "The gap in r²SCAN is typically 20 to 30% too narrow, by our tests."], "structure": {"cell": {"a": 16.749, "b": 5.124, "c": 10.688}, "sites": [["Ca", "4a", 0.1059, 0.2094, 0], ["Ca", "4a", 0.1096, 0.2089, 0.3517], ["Ca", "4a", 0.2087, 0.2294, 0.6612], ["Zn", "4a", 0.0797, 0.6485, 0.5221], ["Al", "4a", 0.0302, 0.1361, 0.6748], ["Al", "4a", 0.0754, 0.6338, 0.8207], ["Al", "4a", 0.1646, 0.764, 0.1718], ["Al", "4a", 0.248, 0.7038, 0.9209], ["O", "4a", 0.0045, 0.5098, 0.9235], ["O", "4a", 0.0579, 0.4666, 0.6806], ["O", "4a", 0.0716, 0.9293, 0.1721], ["O", "4a", 0.0719, 0.9749, 0.8078], ["O", "4a", 0.0851, 0.0151, 0.5471], ["O", "4a", 0.1656, 0.4272, 0.1715], ["O", "4a", 0.1697, 0.5087, 0.8622], ["O", "4a", 0.181, 0.4854, 0.4799], ["O", "4a", 0.212, 0.9115, 0.0408], ["O", "4a", 0.2143, 0.9076, 0.301]], "relaxed_in": "r²SCAN", "starting_structure": "a calculated one from the Materials Project"}, "values": {"static_permittivity": 9.35, "electronic_permittivity": 2.95, "ionic_permittivity": 6.4, "refractive_index": 1.72, "principal_refractive_indices": [1.714, 1.715, 1.72], "birefringence": 0.006, "reflectance_below_the_gap": 0.07, "electronic_polarisability_Å3_per_formula_unit": 21.5, "static_permittivity_tensor": [[10.5, 0, 0], [0, 8.19, 0], [0, 0, 9.39]], "electronic_permittivity_tensor": [[2.94, 0, 0], [0, 2.96, 0], [0, 0, 2.94]], "born_charges_e": [{"site": "Ca1", "mean": 2.37, "tensor": [[2.28, -0.05, 0.22], [-0.05, 2.38, -0.12], [0.2, -0.15, 2.46]]}, {"site": "Ca2", "mean": 2.36, "tensor": [[2.18, 0.01, -0.17], [-0.02, 2.33, 0.08], [-0.13, 0.14, 2.58]]}, {"site": "Ca3", "mean": 2.4, "tensor": [[2.63, -0.08, 0.13], [0.01, 2.3, -0.02], [0.1, -0.03, 2.27]]}, {"site": "Zn", "mean": 1.86, "tensor": [[1.83, 0.07, 0.07], [0.06, 2.02, 0.03], [0.05, 0.07, 1.73]]}, {"site": "Al1", "mean": 2.56, "tensor": [[2.49, 0.03, -0.06], [-0.1, 2.64, 0.05], [-0.07, -0.09, 2.56]]}, {"site": "Al2", "mean": 2.49, "tensor": [[2.42, 0.01, -0.12], [0.05, 2.55, -0.02], [-0.04, -0.04, 2.5]]}, {"site": "Al3", "mean": 2.46, "tensor": [[2.34, -0.14, -0.01], [-0.13, 2.6, -0.01], [0.02, 0.01, 2.43]]}, {"site": "Al4", "mean": 2.59, "tensor": [[2.72, -0.06, -0.05], [-0.01, 2.44, 0], [-0.1, -0.03, 2.62]]}, {"site": "O1", "mean": -1.95, "tensor": [[-2.26, -0.09, 0.41], [0.02, -1.73, 0.29], [0.41, 0.39, -1.87]]}, {"site": "O2", "mean": -1.9, "tensor": [[-1.39, -0.15, 0.05], [-0.11, -2.16, -0.08], [0.06, -0.04, -2.16]]}, {"site": "O3", "mean": -1.91, "tensor": [[-2.42, 0.13, 0], [0.1, -1.65, 0.02], [0, 0, -1.65]]}, {"site": "O4", "mean": -1.89, "tensor": [[-1.52, 0.03, -0.16], [0.02, -2.19, 0.17], [-0.17, 0.22, -1.97]]}, {"site": "O5", "mean": -1.88, "tensor": [[-1.59, -0.03, 0.2], [-0.01, -2.09, -0.18], [0.2, -0.1, -1.96]]}, {"site": "O6", "mean": -1.97, "tensor": [[-1.81, 0.03, 0.02], [0.03, -2.17, -0.02], [0.02, -0.03, -1.92]]}, {"site": "O7", "mean": -1.9, "tensor": [[-2.26, -0.14, -0.15], [-0.19, -1.68, -0.05], [-0.13, -0.03, -1.75]]}, {"site": "O8", "mean": -1.92, "tensor": [[-2.13, -0.16, 0.03], [-0.17, -1.84, 0.12], [0.04, 0.09, -1.79]]}, {"site": "O9", "mean": -1.89, "tensor": [[-1.77, 0.07, 0.23], [0.11, -1.91, -0.17], [0.19, -0.12, -2.0]]}, {"site": "O10", "mean": -1.88, "tensor": [[-1.73, 0.1, -0.22], [0.11, -1.85, 0.16], [-0.2, 0.12, -2.07]]}], "infrared_active_frequencies_cm-1": [66, 69, 78, 87, 88, 100, 101, 106, 119, 126, 127, 127, 134, 135, 139, 142, 146, 147, 153, 158, 159, 160, 161, 165, 165, 168, 170, 173, 177, 179, 184, 188, 196, 197, 200, 202, 202, 208, 212, 213, 213, 217, 222, 222, 234, 235, 239, 240, 245, 245, 245, 253, 258, 258, 264, 269, 272, 272, 275, 277, 278, 285, 288, 291, 291, 294, 295, 298, 298, 303, 304, 305, 308, 311, 319, 321, 324, 328, 329, 334, 342, 357, 363, 370, 374, 388, 395, 398, 398, 403, 407, 409, 426, 427, 428, 429, 431, 439, 455, 457, 460, 466, 471, 477, 480, 484, 487, 500, 518, 522, 527, 548, 551, 558, 582, 589, 593, 596, 599, 614, 625, 638, 638, 643, 646, 647, 682, 690, 697, 736, 742, 750, 752, 752, 754, 762, 778, 782, 782, 783, 790, 791, 791, 802, 803, 804, 806, 814, 835, 837, 839, 843, 845, 849, 861, 868, 897, 909, 937], "permittivity_that_each_adds": [0.05, 0.0, 0.03, 0.1, 0.08, 0.11, 0.23, 0.17, 0.14, 0.06, 0.01, 0.01, 0.01, 0.0, 0.13, 0.05, 0.0, 0.0, 0.01, 0.36, 0.05, 0.01, 0.27, 0.05, 0.0, 0.28, 0.01, 0.01, 0.04, 0.01, 0.09, 0.06, 0.03, 0.05, 0.12, 0.02, 0.08, 0.01, 0.02, 0.18, 0.05, 0.0, 0.0, 0.17, 0.01, 0.01, 0.2, 0.0, 0.04, 0.0, 0.03, 0.06, 0.01, 0.01, 0.09, 0.0, 0.01, 0.28, 0.05, 0.01, 0.0, 0.0, 0.03, 0.09, 0.01, 0.01, 0.0, 0.01, 0.19, 0.05, 0.04, 0.0, 0.05, 0.09, 0.01, 0.0, 0.04, 0.07, 0.02, 0.15, 0.05, 0.0, 0.08, 0.14, 0.05, 0.01, 0.0, 0.0, 0.0, 0.01, 0.0, 0.03, 0.07, 0.07, 0.0, 0.01, 0.04, 0.03, 0.0, 0.0, 0.02, 0.0, 0.03, 0.01, 0.0, 0.01, 0.01, 0.0, 0.02, 0.03, 0.03, 0.0, 0.0, 0.0, 0.0, 0.01, 0.0, 0.02, 0.01, 0.02, 0.0, 0.02, 0.0, 0.05, 0.02, 0.0, 0.06, 0.03, 0.0, 0.03, 0.02, 0.01, 0.0, 0.11, 0.0, 0.08, 0.01, 0.0, 0.1, 0.0, 0.0, 0.04, 0.0, 0.03, 0.0, 0.04, 0.0, 0.02, 0.02, 0.02, 0.0, 0.01, 0.0, 0.0, 0.0, 0.0, 0.0, 0.02, 0.0], "other_optical_frequencies_cm-1": [61, 91, 98, 118, 126, 136, 140, 152, 170, 174, 187, 191, 198, 204, 210, 223, 235, 248, 257, 262, 278, 283, 289, 295, 304, 330, 332, 340, 354, 382, 390, 405, 455, 456, 469, 486, 496, 525, 564, 578, 589, 617, 647, 684, 737, 777, 782, 789, 794, 813, 823, 849, 873, 910], "highest_polar_longitudinal_frequency_cm-1": 938}, "ground_state": {"method": "r²SCAN", "program": "dft", "energy_above_hull_meV_per_atom": 9, "magnetic_order": "none"}, "notes_on_the_results": {"notes": ["Of the 6.40 that the ions add to the mean permittivity, 0.36 comes from the vibration at 158 cm⁻¹ (kinetic energy 41% Ca, 27% Zn and 26% O). The lowest vibration that adds 0.1 or more is at 87 cm⁻¹ (51% O, 30% Ca and 11% Al), and adds 0.10. The polar vibrations' mean frequency, weighted by what each adds and taken over inverse squares, is 184 cm⁻¹. That leaves out those under 87 cm⁻¹, which together add only 0.08.", "The lowest optical vibration's kinetic energy is 45% O, 27% Zn, 16% Al and 12% Ca, and the highest one's 70% O and 29% Al."]}, "run_times": {"this_property": ["r²SCAN DFPT Γ-point phonons, permittivity and Born charges with their ground state (72 atoms, 12 k-points, further k-points of its own for the field's response): 17 min on 16 vCPUs (Intel Xeon)."]}}